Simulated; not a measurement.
{"formula": "Tl2Cr2TiSe6", "space_group": "C2/m", "property": "magnetocrystalline anisotropy and orbital moments", "method": {"name": "r²SCAN with spin–orbit coupling, in the projected form, by second variation", "program": "dft", "known_error": "On insulators with first-row d³ or high-spin d⁵ ions in our tests, it missed the measured anisotropy by up to 0.35 meV per magnetic atom. On eight of those in the DFT code, second variation missed by up to 0.13 meV, which was half of that crystal's measured value, and gave the wrong sign for one with a tiny anisotropy. r²SCAN has no unique form for spins that can tilt. On 60 random magnets with small cells, in the DFT code but with older PAW data and coarser k-meshes, the spin–orbit part in its multicollinear form, which we trust less, differed from the projected form's by a median of 21%, and had the other sign for 6. In the projected form, second variation came within 10% of self-consistent runs for 56 of the 58 of those that had both."}, "notes": ["With so heavy an element, second variation can be a third off a self-consistent result.", "The anisotropy is for 0 K, and includes the dipolar energy. We haven't tested the orbital moments against measurements.", "An element's sites are numbered as they come in the structure.", "The remaining notes are on the crystal's structure and ground state.", "Without a U, the gap in r²SCAN+rVV10 of a compound with moments on an open d shell can be several times too narrow.", "With spin–orbit coupling a gap in r²SCAN+rVV10 is usually too narrow, so it needn't be nearer the real one than the gap without.", "r²SCAN+rVV10 can choose the wrong magnetic order, or give one to a crystal that really has none."], "caution": "Some of these results are doubtful; see the notes after them.", "structure": {"cell": {"a": 6.355, "b": 11.03, "c": 7.966, "beta": 105.31}, "sites": [["Tl", "4g", 0, 0.1641, 0], ["Cr", "4h", 0, 0.3316, 0.5], ["Ti", "2c", 0, 0, 0.5], ["Se", "4i", 0.2774, 0, 0.3152], ["Se", "8j", 0.2306, 0.1665, 0.6857]], "relaxed_in": "r²SCAN+rVV10", "starting_structure": "a calculated one from the Alexandria database"}, "values": {"anisotropy_constant_MJ_per_m3": 0.048, "anisotropy_energy_meV_per_magnetic_atom": 0.041, "easy_axis": "[1 0 −0.17]", "hard_axis": "[0.57 0 1]", "direction_is_clear_of_the_known_error": false, "spin_magnetisation_T": 0.26, "orbital_moments_μB": {"spins along [1 0 −0.17]": {"Cr": -0.005, "Se1": 0.003, "Se2": 0.003}, "spins along b": {"Cr": -0.003, "Se1": 0.003, "Se2": 0.003}}}, "ground_state": {"method": "r²SCAN+rVV10", "program": "dft", "energy_above_hull_meV_per_atom": 11, "magnetic_order": "ferromagnetic"}, "notes_on_the_results": {"notes": ["Spin–orbit coupling is added to the collinear state by second variation. In r²SCAN the spin moments within atomic spheres are Cr 2.89, Ti 0.10, Se1 −0.05, Se2 −0.06 μB. Without spin–orbit coupling, and on a rough k-mesh, the gap is about 0.6 eV.", "The easiest direction comes out as [1 0 −0.17]. Spins along b cost 0.041 meV per magnetic atom more, and along [0.57 0 1], the hardest, 0.142. The barrier between the first two is K = 0.048 MJ/m³, to within about 0.008 from the k-points and their smearing. K is less than semilocal functionals usually miss by in an insulator, so which direction is easier isn't settled.", "In meV per magnetic atom, the energy along b less that along [1 0 −0.17] is made of +0.041 from spin–orbit coupling in second variation and +0.000 from the dipolar fields between the atoms (without a sample's shape). Half the change in each element's spin–orbit energy is Tl +0.005, Cr +0.015, Ti +0.000, Se +0.023. That splits what two elements cause together equally between them, and would add up to the first part if second order were exact.", "Orbital moments are means over a site's atoms, projected on orthogonalised (Löwdin) atomic orbitals, in second variation, and positive where parallel to the atom's spin.", "The anisotropy field 2|K|/M would be 0.47 T and the hardness 0.95, but no field, magnetic hardness or energy product is given as a value, since K's sign isn't settled.", "The dipolar part is summed over the spin density of the run without spin–orbit coupling. It leaves out each atom's field on itself, taking an atom to be all the points that lie nearest to it.", "In its projected form, r²SCAN sees the spin density only along the direction that is being tested, so a tilt of the spins away from that direction has no exchange field.", "The finest k-mesh has 600 points, with a smearing of 0.05 eV. The directions are compared by their free energies at that smearing. The PAW data and the cutoff, of 528 eV, are the defaults of the DFT code."]}, "run_times": {"this_property": ["r²SCAN single point (11 atoms, 75 k-points, spin-polarised): 31 s on 4 vCPUs (Intel Xeon).", "NumPy and SciPy, dipolar sum over the spin density: 10 s on 4 vCPUs (Intel Xeon).", "r²SCAN single point with force-theorem magnetic anisotropy, continued from the converged state (11 atoms, 75 k-points, 600-point k-mesh for the non-self-consistent bands, spin-polarised): 4.4 min on 4 vCPUs (Intel Xeon).", "Together these used 20 vCPU-minutes."]}}